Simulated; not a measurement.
{"formula": "VIBr", "space_group": "P2_1/m", "property": "effective masses", "method": {"name": "r²SCAN+U+rVV10 without spin–orbit coupling or phonons, as the bare bands' conductivity masses, averaged over each edge's carriers at 300 K", "program": "The DFT code and BoltzTraP2 26.3.1"}, "notes": ["The layers lie in the ab plane.", "A carrier's mass is the harmonic mean over directions.", "The distance to the next band is the least at one k-point, among the states within 0.1 eV of the edge.", "Spin–orbit coupling on its heavy atoms can change the masses markedly.", "The moments are held in their order, which a real crystal may have lost at 300 K. Another order, even of nearly the same energy, can halve or double a heavy mass.", "Values are capped at 50 mₑ. A heavier mass is only rough, and the interpolation's noise can make it far too light.", "The magnetic cell is 4 times as large as the crystal's primitive cell. That folds the bands, so the next band can be the same one, brought from another wavevector.", "These masses can depend strongly on the U, and with the same U two codes differed by a quarter in one of our tests. Real carriers in such a crystal may hop as small polarons, which are left out.", "The remaining notes are on the crystal's structure and ground state.", "In our tests on five chlorides and bromides, the gap in r²SCAN with a U was up to 1.5 eV too narrow.", "r²SCAN+U+rVV10 can choose the wrong magnetic order, or give one to a crystal that really has none."], "caution": "Some of these results are doubtful; see the notes after them.", "structure": {"cell": {"a": 6.787, "b": 3.964, "c": 6.571, "beta": 91.12}, "sites": [["V", "2e", 0.2367, 0.25, 0.0048], ["I", "2e", 0.5917, 0.25, 0.2459], ["Br", "2e", 0.9133, 0.25, 0.7726]], "relaxed_in": "r²SCAN+U+rVV10 (U = 1 eV on V)", "starting_structure": "a calculated one from the Alexandria database"}, "values": {"electron_mass_mₑ": 3.0, "electron_masses_by_direction_mₑ": {"along b": 1.2, "at 17° from [10−1]": 7.0, "at 15° from [101]": "over 50"}, "electron_mass_within_layers_mₑ": 2.3, "electron_density_of_states_mass_mₑ": 6.6, "effective_density_of_conduction_states_at_300_K_per_cm3": 4.2e+20, "distance_to_the_next_conduction_band_of_its_spin_eV": 0.0, "hole_mass_mₑ": 11, "hole_masses_by_direction_mₑ": {"along b": 3.9, "across that direction": "over 50"}, "hole_mass_within_layers_mₑ": 7.3, "hole_density_of_states_mass_mₑ": 11, "effective_density_of_valence_states_at_300_K_per_cm3": 8.8e+20, "distance_to_the_next_valence_band_of_its_spin_eV": 0.0}, "ground_state": {"method": "r²SCAN+U+rVV10", "program": "dft", "energy_above_hull_meV_per_atom": 13, "magnetic_order": "antiferromagnetic"}, "notes_on_the_results": {"notes": ["Electrons: 1.21 mₑ along b, 6.99 at 17° from [10−1] and 53 at 15° from [101], with a harmonic mean of 3.05. Within the layers the mass runs from 1.21 mₑ along b to 20.3 along a, with a harmonic mean of 2.29. Their density-of-states mass, with all bands and valleys, is 6.58 mₑ. At the edge's own wavevector, the next band of its spin lies 0.07 eV higher. Among the states within 0.1 eV of the edge, that vertical distance falls to zero.", "Holes: 3.92 mₑ along b and over 53 across that direction, with a harmonic mean of 10.6. Within the layers the mass runs from 3.92 mₑ along b to over 53 along a, with a harmonic mean of 7.32, or 7.28 with the heavier counted as 50. Their density-of-states mass, with all bands and valleys, is 10.7 mₑ. At the edge's own wavevector, the next band of its spin lies 0.07 eV lower. Among the states within 0.1 eV of the edge, that vertical distance falls to zero."], "on_the_method": {"known_error": "We have no test on magnets or on bands as narrow as its electrons' and holes', whose masses depend strongly on the functional and the U, and whose real carriers often hop as small polarons."}}, "run_times": {"this_property": ["r²SCAN+U+rVV10 single point with band energies, 6 runs (24 atoms, 56 k-points, spin-polarised): from 14 s (bands at 2 k-points) to 7.3 min (bands at 320 k-points) on 16 vCPUs, summing to 19 min.", "BoltzTraP2, band interpolation and Boltzmann transport (24 atoms, 40 bands, 456 irreducible k-points): 10 s on 4 vCPUs (AMD EPYC).", "Together these used 5.0 vCPU-hours."]}}